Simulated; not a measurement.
{"formula": "CaPb3", "space_group": "Pm-3m", "property": "optical response and colour of a metal", "method": {"name": "r²SCAN", "program": "dft", "known_error": "In our tests on 21 metals, its reflectance near 633 nm missed the measured one by 4 percentage points in the median, but by 19 to 28 in copper, TiN and AuAl₂, and in an earlier test by 38 in VN."}, "notes": ["The spectrum is that of independent particles, without local fields or spin–orbit coupling. The free electrons' damping isn't calculated, but taken as 0.1 eV. The transitions between bands are smeared by 0.1 eV, and their lifetimes, which would smooth peaks and dips, are left out.", "A reflectance is a flat surface's at normal incidence, and the colour is that of its mirror reflection in daylight. They and ε are means over polarisations. The film is free-standing and has that mean ε, and the sunlight is AM1.5G. The sphere is far smaller than the wavelength, and a value for a range is a mean over photon energy.", "The lowest plasmon is taken as the first energy at which ε₁ rises through zero with an ε₂ under 2, or under 5 if that zero is sharp. The strongest peak of energy loss can lie far higher. Over 8 eV ε₁ often grazes zero, so the plasmon can be many eV wide, and another zero could have counted. Its energy hasn't been tested against measurement."], "caution": "The crystal's structure or ground state is in some doubt; see the notes after the results.", "values": {"unscreened_plasma_energy_of_free_electrons_eV": 4.62, "lowest_plasmon_eV": 12.44, "interband_onset_eV": null, "reflectance_percent": {"450 nm": 80, "550 nm": 81, "633 nm": 84, "650 nm": 85}, "permittivity_at_633_nm": {"ε1": -27, "ε2": 14}, "interband_ε2": {"0.5 eV": 150, "0.75 eV": 127, "1 eV": 104, "1.25 eV": 51, "1.5 eV": 37, "2 eV": 13, "3 eV": 5.1, "5 eV": 6.8}, "plasmonic_quality_−ε1/ε2_at_633_nm": 1.9, "colour_CIELAB": {"L*": 92, "a*": 1, "b*": 1, "C*": 2}, "sunlight_absorbed_by_an_opaque_piece_percent": 18, "daylight_through_a_10_nm_film_percent": 23, "absorption_of_a_small_sphere_in_water_um2_per_um3": {"400 to 700 nm": 11, "700 to 1350 nm": 1.6}, "mean_interband_ε2_from_800_to_2500_nm": 90}, "structure": {"cell": {"a": 4.914}, "sites": [["Ca", "1a", 0, 0, 0], ["Pb", "3c", 0, 0.5, 0.5]], "relaxed_in": "r²SCAN", "starting_structure": "a measured one from the Crystallography Open Database"}, "ground_state": {"method": "r²SCAN", "program": "dft", "energy_above_hull_meV_per_atom": 0, "magnetic_order": "none"}, "notes_on_the_results": {"notes": ["With the transitions between bands, the lowest plasmon lies at 12.44 eV, where the mean ε₁ rises through zero and ε₂, with the free electrons' part, is 0.41.", "Up to 8 eV, the mean ε₂ of the transitions between bands has a local peak of 7.2 at 5.1 eV. It is already over 1 at 0.3 eV, the lowest energy that is looked at, so no onset is given. A clear window, in which it stays under 1 just above the plasmon, is looked for only where the plasmon lies under 5 eV.", "Between 0.5 and 5 eV, a small sphere of it in water absorbs with its most prominent peak at 4.36 eV, where its cross-section for each volume is 94 μm² per μm³ and ε is −3.1 + 5.0i. The sphere's plasmon needs ε₁ near −3.5 and a small ε₂.", "The remaining notes are on the crystal's structure and ground state.", "Learned potentials relaxed some other structures of this formula and put them higher, and DFT didn't calculate them, so one may still be lower."]}, "run_times": {"this_property": ["r²SCAN single point with independent-particle optics (4 atoms, 500 k-points, 38 empty bands): 1.9 min on 4 vCPUs (AMD EPYC)."]}}